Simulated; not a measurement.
{"formula": "SmHoS2Br2", "space_group": "Pmm2", "property": "relaxed structure and formation energy", "method": {"name": "r²SCAN+rVV10", "program": "our DFT code", "known_error": "On layered crystals in our tests, it missed measured formation enthalpies by 0.08 eV per atom and volumes by 1.9% on average. Its competing phases and elements may have used any of our builds. Put on one zero, their energies agreed within 0.13 meV per atom in nine of ten, but about one magnetic run in fifty ended in another state."}, "notes": ["A learned potential took the relaxation's first steps, and DFT finished it. No distortion of lower symmetry was looked for, except any that an order of spins or orbitals brings, so the crystal may be unstable against one.", "The hull is built from a list of measured and predicted phases of these elements, in the same method. Most of those were relaxed by a learned potential and then loosely by DFT, which in a few left the potential's cell as it was.", "A label such as S1 counts that element's sites, in the structure's order.", "Our list of phases has no other structure of this formula, so none was compared.", "Sm and Ho are calculated as trivalent, with their 4f electrons held in the core, so those moments and levels are left out. Their PAW files are pslibrary's, regenerated with an added f projector that was set by agreement with VASP.", "Holding 4f in the core leaves false steps in formation energy from one lanthanide to the next. The energy above the hull mostly cancels these steps. A frozen 4f shell overstates the lanthanides' contraction. In our r²SCAN tests against measured cells, insulators' volumes were typically 2% too large with Pr or Nd and 1 to 2% too small with Dy to Tm, against 0.5% too large with Y, La or Lu. Sm's empty 4f level may really lie below the conduction band, and narrow the gap.", "The gap in r²SCAN+rVV10 is usually too narrow, unless a real 4f level lies inside it."], "caution": "Some of these results are doubtful; see the notes after them.", "values": {"formation_energy_eV_per_atom": -2.285, "energy_above_hull_meV_per_atom": 34, "band_gap_eV": 3.09, "gap_is_direct": true, "least_direct_gap_eV": 3.09, "density_g_per_cm3": 5.06, "volume_Å3_per_atom": 29.5, "magnetic_order_without_4f_moments": "none", "dimensions_of_bonding": 2, "is_polar": true, "nearest_neighbours_Å": {"Ho–S": 2.72, "Sm–S": 2.74, "Ho–Br": 2.8, "Sm–Br": 2.86}, "neighbours": {"Sm": "4 S (2 at 2.74 and 2 at 2.80 Å) and 2 Br at 2.86 Å [SmS₄Br₂ octahedron, angles 83 to 98°]", "Ho": "4 S (2 at 2.72 and 2 at 2.73 Å) and 2 Br at 2.80 Å [HoS₄Br₂ octahedron, angles 84 to 98°]", "S1": "2 Ho at 2.73 Å and 2 Sm at 2.74 Å", "S2": "2 Ho at 2.72 Å and 2 Sm at 2.80 Å", "Br1": "2 Ho at 2.80 Å (94° apart)", "Br2": "2 Sm at 2.86 Å (92° apart)"}, "lowest_mixture_of_other_formulas": [{"formula": "SmHo3S6", "space_group": "P2_1/m", "share_of_atoms": 0.556, "formation_energy_eV_per_atom": -2.441, "structure_is_by_analogy": true}, {"formula": "SmBr3", "space_group": "Cmcm", "share_of_atoms": 0.444, "formation_energy_eV_per_atom": -2.167, "structure_is_from": "the Materials Project"}], "energy_above_that_mixture_meV_per_atom": 34}, "structure": {"cell": {"a": 4.104, "b": 5.386, "c": 8.007}, "sites": [["Sm", "1a", 0, 0, 0], ["Ho", "1d", 0.5, 0.5, 0.2894], ["S", "1b", 0, 0.5, 0.0654], ["S", "1c", 0.5, 0, 0.2377], ["Br", "1b", 0, 0.5, 0.5275], ["Br", "1c", 0.5, 0, 0.7513]], "relaxed_in": "r²SCAN+rVV10", "before_relaxation": {"source": "a calculated one from the Open Quantum Materials Database", "space_group": "Pmm2", "cell": {"a": 4.13, "b": 5.387, "c": 9.231}, "sites": [["Sm", "1a", 0, 0, 0], ["Ho", "1d", 0.5, 0.5, 0.2597], ["S", "1b", 0, 0.5, 0.0658], ["S", "1c", 0.5, 0, 0.2063], ["Br", "1b", 0, 0.5, 0.47], ["Br", "1c", 0.5, 0, 0.7814]]}}, "notes_on_the_results": {"notes": ["The crystal's relaxation moved far from the starting structure.", "Through its 4 S and 2 Br, Sm shares edges with 2 Sm and 4 Ho, and corners with 2 Sm (Sm–S–Sm 158°). Through its 4 S and 2 Br, Ho shares edges with 4 Sm and 2 Ho, and corners with 2 Ho (Ho–S–Ho 163°).", "The strongest bonds, judged by their lengths, form layers, and the shortest contact between those is Br–Br at 3.83 Å.", "The formation energy is relative to rhombohedral Sm, hcp Ho (taken without spin, though weak 5d moments would lower that metal by about 20 meV per atom in r²SCAN with 4f frozen), orthorhombic S₈ and solid Br₂.", "No moments survive from a start with parallel spins.", "The band gap is direct, at Γ."]}, "run_times": {"relaxation_and_ground_state": ["The learned potential PET-OMat, first guess at the structure, which DFT may not use (6 atoms): 8 s on 4 vCPUs (Intel Xeon).", "Our DFT code, r²SCAN+rVV10 single point (6 atoms, 48 k-points, spin-polarised): 13 s on 4 vCPUs (Intel Xeon).", "Our DFT code, r²SCAN+rVV10 relaxation, 2 runs (6 atoms, 48 k-points): 9 s (2 steps) and 29 s (8 steps) on 4 vCPUs (Intel Xeon).", "Our DFT code, r²SCAN+rVV10 relaxation (6 atoms, 210 k-points, 2 steps): 8 s on 16 vCPUs (Intel Xeon).", "Our DFT code, r²SCAN+rVV10 single point with band energies, 2 runs (6 atoms, 48 k-points): 7 s (bands at 4 k-points) and 14 s (bands at 84 k-points) on 4 vCPUs (Intel Xeon).", "Together these used 7.5 vCPU-minutes."]}}